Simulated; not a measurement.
{"formula": "Sr3BiSe4", "space_group": "I4/mmm", "property": "electric field gradients and quadrupole couplings", "method": {"name": "r²SCAN+rVV10", "program": "dft", "known_error": "In our tests on 74 crystals, 83 quadrupole couplings of various elements lay typically 10% from the measured ones, and within 25% four times in five, though small ones can be far off."}, "notes": ["The gradients are for atoms at rest. Vzz is the tensor's principal value of largest size. A coupling is the size of eQVzz/h, for the isotope's tabulated quadrupole moment Q (Stone, IAEA, INDC(NDS)-0833, 2021, and for Bi arXiv:2503.19488). A site's number counts its element's sites in the structure's order. The gradients are calculated with harder PAW data than usual, which can change the gradients at elements other than Bi by about a tenth.", "Spin–orbit coupling is left out, which can move the gradients at and beside Bi. In our tests it moved some heavy elements' by next to nothing, and Bi's in Bi₂Se₃ by over half."], "structure": {"cell": {"a": 6.251, "c": 12.284}, "sites": [["Sr", "2a", 0, 0, 0], ["Sr", "4d", 0, 0.5, 0.25], ["Bi", "2b", 0, 0, 0.5], ["Se", "4c", 0, 0.5, 0], ["Se", "4e", 0, 0, 0.2541]], "relaxed_in": "r²SCAN+rVV10", "starting_structure": "a calculated one from the Alexandria database"}, "values": {"sites": {"Sr1": {"Vzz_1e21_V_per_m2": 1.51, "asymmetry": 0.0, "isotope": "87Sr", "quadrupole_coupling_size_MHz": 11.1, "highest_NQR_line_MHz": 1.85}, "Sr2": {"Vzz_1e21_V_per_m2": -1.47, "asymmetry": 0.0, "isotope": "87Sr", "quadrupole_coupling_size_MHz": 10.8, "highest_NQR_line_MHz": 1.81}, "Bi": {"Vzz_1e21_V_per_m2": 95.8, "asymmetry": 0.0, "Vzz_axis": "along c (towards a neighbouring Se)", "isotope": "209Bi", "quadrupole_coupling_size_MHz": 977, "highest_NQR_line_MHz": 163}, "Se1": {"Vzz_1e21_V_per_m2": 23.0, "asymmetry": 0.04}, "Se2": {"Vzz_1e21_V_per_m2": 11.8, "asymmetry": 0.0}}}, "ground_state": {"method": "r²SCAN+rVV10", "program": "dft", "energy_above_hull_meV_per_atom": 79, "magnetic_order": "none"}, "notes_on_the_results": {"notes": ["By Löwdin's projections, Bi's p orbital along the axis of Vzz holds 0.62 electrons, and the two across it 0.99 each on average. These counts move charge from anions to cations, so they compare only between sites with like neighbours, and to about 0.03 electron. In our tests such counts followed large changes of a gradient, but not always those of about 10%.", "At Sr1, Sr2, Se1 and Se2, a coarser mesh of k-points may change the gradient by up to a quarter, or by 0.04 × 10²¹ V/m² where it is small."]}, "run_times": {"this_property": ["r²SCAN+rVV10 single point with electric field gradients, 2 runs (8 atoms, 800 eV cutoff): 41 s (2,025 k-points) and 47 s (800 k-points) on 16 vCPUs.", "r²SCAN+rVV10 single point (8 atoms, 392 k-points): 22 s on 4 vCPUs (AMD EPYC).", "Together these used 25 vCPU-minutes."]}}